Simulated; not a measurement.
{"formula": "Y4C3", "space_group": "I-43d", "property": "Seebeck coefficient against doping and temperature", "of": {"carriers": "holes"}, "method": {"name": "Boltzmann equation at a constant relaxation time, on r²SCAN's bands with spin–orbit coupling", "program": "The DFT code and BoltzTraP2 26.3.1", "known_error": "In our tests on 18 doped crystals with gaps under 1 eV in r²SCAN, it missed 76 measured coefficients by 24 μV/K in the median, and nine in ten by under 100."}, "notes": ["BoltzTraP2 interpolated the bands from 74 k-points that symmetry leaves distinct, and misses further points near the edges by about 1 meV.", "Each mass is that of one parabolic band with as many holes and the same conductivity or Seebeck coefficient. Those are of the holes alone, and count the undoped crystal's own among them.", "While one sign of carrier conducts, the coefficient depends on how the relaxation time changes with energy, and not on its length. The second set of values has scattering in proportion to the density of states, which in doped crystals missed measurements by more, nearly always falling short, and sometimes had the wrong sign.", "The highest power factor is sought among the dopings of 10¹⁷ to 10²¹ per cm³ that give the coefficient the carriers' own sign, and leave the Fermi level within 0.5 eV of the gap.", "Doping only moves the Fermi level in the static crystal's bands, which is crude at 10²¹ per cm³. Phonon drag and polarons are left out, and whether the crystal can be so doped or so heated isn't calculated.", "The remaining notes are on the crystal's structure and ground state.", "In an intermetallic compound, boride, carbide or silicide of a transition metal, the gap in r²SCAN can be too wide as well as too narrow."], "caution": "Some of these results are doubtful; see the notes after them.", "values": {"net_doping_per_cm3": [1e+18, 1e+19, 1e+20, 1e+21], "seebeck_coefficient_microvolt_per_K": {"300 K": [436, 244, 90, 24], "600 K": [532, 336, 157, 47], "900 K": [402, 391, 207, 71]}, "seebeck_coefficient_with_scattering_by_density_of_states_microvolt_per_K": {"300 K": [364, 182, 48, -8], "600 K": [464, 269, 97, -12], "900 K": [390, 321, 138, -4]}, "conductivity_over_relaxation_time_1e18_per_ohm_m_s": {"300 K": [0.093, 0.93, 8.5, 47], "600 K": [0.084, 0.83, 7.7, 45], "900 K": [0.11, 0.72, 6.7, 40]}, "undoped_seebeck_coefficient_microvolt_per_K": {"600 K": 126, "900 K": 142}, "undoped_seebeck_coefficient_with_scattering_by_density_of_states_microvolt_per_K": {"600 K": 237, "900 K": 219}, "undoped_conductivity_over_relaxation_time_1e18_per_ohm_m_s": {"600 K": 0.0032, "900 K": 0.075}, "undoped_carriers_of_each_sign_per_cm3": {"600 K": 2.2e+16, "900 K": 6.5e+17}, "fermi_level_below_the_valence_band_top_eV": {"300 K": [-0.06, 0.01, 0.11, 0.39], "600 K": [-0.19, -0.06, 0.09, 0.38], "900 K": [-0.32, -0.16, 0.04, 0.35]}, "conductivity_mass_in_electron_masses": {"300 K": [0.3, 0.3, 0.33, 0.6], "600 K": [0.34, 0.34, 0.37, 0.63], "900 K": [0.39, 0.39, 0.42, 0.7]}, "seebeck_mass_in_electron_masses": {"300 K": [0.64, 0.65, 0.68, 0.79], "600 K": [0.68, 0.68, 0.7, 0.79], "900 K": [0.71, 0.72, 0.73, 0.81]}, "highest_power_factor_over_relaxation_time_1e10_W_per_m_K2_s": {"300 K": 7.4, "600 K": 19, "900 K": 31}, "doping_at_that_power_factor_per_cm3": {"300 K": 5e+19, "600 K": 1e+20, "900 K": 2e+20}, "seebeck_coefficient_at_that_power_factor_microvolt_per_K": {"300 K": 133, "600 K": 146, "900 K": 155}, "gap_of_these_bands_eV": 0.79}, "structure": {"cell": {"a": 7.879}, "sites": [["Y", "16c", 0.0447, 0.0447, 0.0447], ["C", "12a", 0.375, 0, 0.25]], "relaxed_in": "r²SCAN", "starting_structure": "a calculated one from the Alexandria database"}, "ground_state": {"method": "r²SCAN", "program": "dft", "energy_above_hull_meV_per_atom": 52, "magnetic_order": "none"}, "notes_on_the_results": {"notes": ["The undoped crystal's own electrons and holes change the coefficient by 10 μV/K or more up to 10¹⁸ per cm³ at 900 K, and the second set's often at heavier doping and lower temperature too. Those values hang on the gap, and on giving electrons and holes the same relaxation time. r²SCAN usually makes a gap too narrow. HSE06 gives these bands a gap of 1.13 eV.", "The bands have a gap of 0.79 eV, against a gap of 0.80 eV without spin–orbit coupling.", "Within 0.3 eV of their top, the valence bands have maxima at Γ (one valley, shared by 2 bands) and at Γ (one valley, 0.02 eV lower).", "The undoped values hang on the gap, and the coefficient above all on the assumption that electrons and holes have the same relaxation time. At 600 K they hold only for a perfect crystal, since a real one's defects can outnumber so few carriers. At 300 K the gap is too wide for the sums to give them."]}, "run_times": {"this_property": ["r²SCAN+SOC single point with band energies, 4 runs (14 atoms, 5×5×5 k-mesh): from 16 s (bands at 20 k-points) to 28 s (bands at 27 k-points) on 16 vCPUs (AMD EPYC), summing to 85 s.", "BoltzTraP2, band interpolation and Boltzmann transport (14 atoms, 28 bands, 74 irreducible k-points): 14 s on 4 vCPUs (AMD EPYC).", "BoltzTraP2, band interpolation and search for valleys (14 atoms, 28 bands, 74 irreducible k-points): 10 s on 4 vCPUs (AMD EPYC).", "Together these used 24 vCPU-minutes."]}}